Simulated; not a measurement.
{"formula": "BaGa2Sb2O7", "space_group": "R32", "property": "infrared spectrum", "method": {"name": "r²SCAN, from the harmonic vibrations at Γ and the Born charges", "program": "dft", "known_error": "In our tests of r²SCAN on 200 measured infrared and Raman lines of 41 crystals, half of the frequencies were within 1.6% and nine in ten within 7%, soft ones worst, but no intensity was compared with a measurement."}, "notes": ["By symmetry, the optical modes are 5A1, seen in Raman spectra alone; 6A2, seen in infrared spectra alone; and 11E, seen in both Raman and infrared spectra.", "Only a few kinds of bond are examined in naming a mode's motion, so it may also stretch others.", "The lines are at their harmonic, transverse frequencies. Stability away from Γ wasn't calculated. Intensities are areas, averaged over directions and for a mole of the formula as it's written. A relative one has the largest as 100, and is null where symmetry forbids the line. Brackets give the direction of the field that is absorbed. Only the main shares of the kinetic energy are given.", "The values leave out spin–orbit coupling.", "The remaining notes are on the crystal's structure and ground state.", "The gap in r²SCAN is typically 20 to 30% too narrow, by our tests."], "caution": "Some of these results are doubtful; see the notes after them.", "values": {"infrared_active_lines": 17, "strongest_line_cm-1": 628, "its_intensity_km_per_mol": 2914, "total_intensity_km_per_mol": 6736, "highest_polar_longitudinal_frequency_cm-1": 921, "lines": [{"frequency_cm-1": 31, "symmetry": "E (⊥ c)", "relative_intensity": 4, "raman_active": true, "kinetic_energy": "O 67%, Sb 19%"}, {"frequency_cm-1": 52, "symmetry": "E (⊥ c)", "relative_intensity": 1, "raman_active": true, "kinetic_energy": "Sb 52%, O 38%"}, {"frequency_cm-1": 89, "symmetry": "E (⊥ c)", "relative_intensity": 6, "raman_active": true, "kinetic_energy": "Ba 76%"}, {"frequency_cm-1": 113, "symmetry": "A2 (∥ c)", "relative_intensity": 4, "raman_active": false, "kinetic_energy": "Ba 70%, O 18%"}, {"frequency_cm-1": 113, "symmetry": "A1", "relative_intensity": null, "raman_active": true, "kinetic_energy": "Sb 82%, O 18%"}, {"frequency_cm-1": 147, "symmetry": "A2 (∥ c)", "relative_intensity": 0, "raman_active": false, "kinetic_energy": "Ga 59%, Sb 31%"}, {"frequency_cm-1": 181, "symmetry": "E (⊥ c)", "relative_intensity": 0, "raman_active": true, "kinetic_energy": "O 55%, Ga 24%, Sb 21%"}, {"frequency_cm-1": 194, "symmetry": "E (⊥ c)", "relative_intensity": 3, "raman_active": true, "kinetic_energy": "O 59%, Sb 21%, Ga 18%"}, {"frequency_cm-1": 203, "symmetry": "A2 (∥ c)", "relative_intensity": 0, "raman_active": false, "kinetic_energy": "O 82%"}, {"frequency_cm-1": 218, "symmetry": "A1", "relative_intensity": null, "raman_active": true, "kinetic_energy": "O 93%"}, {"frequency_cm-1": 262, "symmetry": "E (⊥ c)", "relative_intensity": 0, "raman_active": true, "kinetic_energy": "O 51%, Ga 39%"}, {"frequency_cm-1": 268, "symmetry": "E (⊥ c)", "relative_intensity": 26, "raman_active": true, "kinetic_energy": "O 59%, Ga 33%"}, {"frequency_cm-1": 289, "symmetry": "A1", "relative_intensity": null, "raman_active": true, "kinetic_energy": "Ga 88%"}, {"frequency_cm-1": 502, "symmetry": "E (⊥ c)", "relative_intensity": 6, "raman_active": true, "kinetic_energy": "O 81%"}, {"frequency_cm-1": 507, "symmetry": "A2 (∥ c)", "relative_intensity": 36, "raman_active": false, "kinetic_energy": "O 83%"}, {"frequency_cm-1": 513, "symmetry": "E (⊥ c)", "relative_intensity": 28, "raman_active": true, "kinetic_energy": "O 81%"}, {"frequency_cm-1": 583, "symmetry": "A1", "relative_intensity": null, "raman_active": true, "kinetic_energy": "O 83%"}, {"frequency_cm-1": 627, "symmetry": "E (⊥ c)", "relative_intensity": 0, "raman_active": true, "kinetic_energy": "O 91%", "motion": "stretches Ga–O"}, {"frequency_cm-1": 628, "symmetry": "E (⊥ c)", "relative_intensity": 100, "raman_active": true, "kinetic_energy": "O 91%", "motion": "stretches Ga–O"}, {"frequency_cm-1": 731, "symmetry": "A2 (∥ c)", "relative_intensity": 0, "raman_active": false, "kinetic_energy": "O 95%", "motion": "stretches Ga–O"}, {"frequency_cm-1": 741, "symmetry": "A1", "relative_intensity": null, "raman_active": true, "kinetic_energy": "O 96%", "motion": "stretches Ga–O"}, {"frequency_cm-1": 901, "symmetry": "A2 (∥ c)", "relative_intensity": 14, "raman_active": false, "kinetic_energy": "O 93%", "motion": "stretches Ga–O"}]}, "structure": {"cell": {"a": 5.519, "c": 24.686}, "sites": [["Ba", "3a", 0, 0, 0], ["Ga", "6c", 0, 0, 0.4275], ["Sb", "6c", 0, 0, 0.2226], ["O", "3b", 0, 0, 0.5], ["O", "18f", 0.0091, 0.6052, 0.9324]], "relaxed_in": "r²SCAN", "starting_structure": "a calculated one, made by putting other elements into a structure from the Materials Project or the Crystallography Open Database and relaxing it with the learned potential PET-OMat"}, "ground_state": {"method": "r²SCAN", "program": "dft", "energy_above_hull_meV_per_atom": 9, "magnetic_order": "none"}, "notes_on_the_results": {"notes": ["The Born charges, as means over directions and each element's atoms, are 2.81 for Ba, 2.79 for Ga, 2.57 for Sb and −1.93 for O. A line's dipole needn't follow from the mean Born charges, since their principal values run from 1.93 to 2.89 for Sb and from −2.99 to −1.03 for O.", "The polar mode at 31 cm⁻¹ is so soft that a small error in the forces would move it far."]}, "run_times": {"this_property": ["r²SCAN DFPT Γ-point phonons, permittivity and Born charges with their ground state (12 atoms, 49 k-points, further k-points of its own for the field's response): 22 s on 16 vCPUs (AMD EPYC)."]}}